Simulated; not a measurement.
{"formula": "AgAuF4", "space_group": "Fddd", "property": "band gap", "method": {"name": "HSE06, without phonons or spin–orbit coupling, but for the values that name the coupling", "program": "dft", "known_error": "In our one test on a compound with trivalent Cu, Ag or Au, the mixed-valent AgO, HSE06's gap was a few tenths of an eV narrower than the measured one, though it often overstates other metals' gaps between d levels."}, "notes": ["If this gap lies between the filled and the empty d levels of Ag and Au, excitations within that shell can absorb light far below it.", "The change that spin–orbit coupling makes to the gap is from HSE06 made self-consistent with it."], "values": {"band_gap_eV": 3.1, "gap_type": "direct", "valence_top_at": "Γ", "conduction_bottom_at": "Γ", "least_direct_gap_eV": 3.1, "band_gap_with_spin_orbit_eV": 3.14, "least_direct_gap_with_spin_orbit_eV": 3.14}, "structure": {"origin_choice": 2, "cell": {"a": 7.063, "b": 9.338, "c": 10.94}, "sites": [["Ag", "8a", 0.125, 0.125, 0.125], ["Au", "8b", 0.125, 0.125, 0.625], ["F", "32h", 0.0781, 0.3621, 0.9954]], "relaxed_in": "r²SCAN", "starting_structure": "a calculated one from the Alexandria database"}, "ground_state": {"method": "r²SCAN", "program": "dft", "energy_above_hull_meV_per_atom": 41, "band_gap_eV": 1.61, "band_gap_with_spin_orbit_eV": 1.63, "magnetic_order": "none"}, "notes_on_the_results": {"notes": ["In hindsight, the test on AgO probably shows no error of HSE06's.", "The remaining notes are on the crystal's structure and ground state.", "The crystal lies 41 meV per atom above another structure of this formula, a measured one (COD 4331391) in space group I4/mcm."]}, "run_times": {"this_property": ["HSE06 single point with band energies, 2 runs (12 atoms, bands at 1 k-point): 6 s (3×3×3 k-mesh) and 16 s (4×4×4 k-mesh) on 16 vCPUs (AMD EPYC).", "HSE06+SOC single point with band energies (12 atoms, 3×3×3 k-mesh, bands at 1 k-point): 51 s on 16 vCPUs (AMD EPYC).", "Together these used 19 vCPU-minutes."]}}